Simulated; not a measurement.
{"formula": "Ag2TiF6", "space_group": "P4_2/mnm", "property": "point defect", "of": {"defect": "S on F's site", "site": ["F", "8j", 0.3226, 0.3226, 0.3683]}, "method": {"name": "r²SCAN supercell at one k-point, searched from several starting structures in PBEsol, corrected for its size, and set against HSE06's band edges", "program": "VASP 6.6.1, with our DFT code for the band edges and the permittivity, and pydefect 0.10.1 for the correction", "known_error": "Twenty-four acceptors' levels were 0.26 eV from measured ones on average, and mostly too deep; formation energies were 0.5 eV off for Schottky and Frenkel pairs, nearly all in halides, and a like calculation of neutral oxygen vacancies was 0.8 eV off."}, "notes": ["Charges from +1 to −1 were calculated, in a supercell of 72 atoms whose images lie 10.4 Å apart. There, at one mean-value k-point, away from Γ, VASP relaxed eleven defect structures with PBEsol, and then, with r²SCAN, the best at each charge that the defect held. A relaxation stops, often at its first step in the second functional, once it is predicted to gain under 4 meV more in the first or 8 meV in the second, and that gain is counted. One that runs out of steps may have up to 50 meV left. The size correction (after Kumagai and Oba) uses a static permittivity of 7.8 to 8.9 by axis. Of two sites it is on the one that is lowest at a charge of −1, by 0.94 eV in PBEsol. Its other charges were started only there, and on another site its levels may differ.", "Each charge's spin was chosen at a k-point that splits degenerate levels, and in PBEsol unless another came close there, so a higher one may be the true one. Only the nearest neighbours are listed, so longer bonds may be left out.", "The remaining notes are on the crystal's structure and ground state.", "r²SCAN puts Cu's and Ag's filled d levels too high, so such a compound's gap is typically 1 to 2 eV too narrow, and can close."], "caution": "Some of these results are doubtful; see the notes after them.", "structure": {"cell": {"a": 5.188, "c": 10.321}, "sites": [["Ag", "4e", 0, 0, 0.3406], ["Ti", "2a", 0, 0, 0], ["F", "4f", 0.2548, 0.2548, 0], ["F", "8j", 0.3226, 0.3226, 0.3683]], "relaxed_in": "r²SCAN", "starting_structure": "a calculated one from the Alexandria database"}, "values": {"stable_charges": null, "transition_levels": null, "formation_energy_with_fermi_level_at_valence_band_top_eV": null, "formation_energy_with_fermi_level_in_mid_gap_eV": null}, "ground_state": {"method": "r²SCAN", "program": "our DFT code", "energy_above_hull_meV_per_atom": 11, "magnetic_order": "none"}, "notes_on_the_results": {"notes": ["The band edges are HSE06's, by our DFT code, 4.2 eV apart. Aligned by the mean electrostatic potential, HSE06's valence-band top lies 1.02 eV below r²SCAN's, and its conduction-band bottom 0.68 eV above r²SCAN's, whose gap is 2.52 eV with the supercell's settings. Unless it is said below, a deep level stays put while those edges move, so its depth changes by that edge's shift.", "The defect's levels aren't settled, since at a charge of 0 the whole cell rearranged. Started from the same rearrangement, the perfect supercell gains nothing that matters in PBEsol, so the rearrangement is the defect's own, and reaches too far for this cell.", "The study goes on without counting those runs of the defect, so none of the numbers below is settled. As the Fermi level rises through the gap, the defect's charge goes from +1 to 0, then −1. (+1/0) isn't settled: it comes out 1.21 eV above the valence-band top and 3.01 eV below the conduction-band bottom, but would move towards the trapped hole's level by as much as that one is too deep. The crossing (+1/−1) doesn't depend on that, and lies 1.54 eV above the valence-band top. (0/−1) lies 1.88 eV above the valence-band top and 2.35 eV below the conduction-band bottom: its hole traps itself on and around one Ag (one with 3 F and 1 S neighbours). That comes from the closed shell's own orbital, counted from the band edge, which avoids the self-interaction that spreads such a carrier. This level moves with that edge, so HSE06's shift is no part of its depth. A missing state could only deepen the acceptor level.", "At a charge of −1, it has 1 Ti at 2.36 Å and 3 Ag at 2.40 to 2.45 Å, where F had 1 Ti at 1.88 Å and 2 Ag at 2.38 to 2.52 Å, and lies 0.9 Å off the site, and one F atom has moved 1.3 Å away from the defect's site. At a charge of +1, with two unpaired electrons and 81% of the atoms' spin on one S and three Ag, it has 3 Ag at 2.35 to 2.53 Å, 1 Ti at 2.60 Å and 1 F at 2.86 Å, where F had 1 Ti at 1.88 Å, 2 Ag at 2.38 to 2.52 Å and 1 F at 2.60 Å, and lies 0.8 Å off the site. At a charge of 0 the defect has the trapped hole. 51% of its orbital is on one Ag, with 22% on one S and 6% on another Ag nearby. The first Ag's bond to S, of 2.40 Å, shortens by 0.03 Å, and its 3 bonds to F, of 2.42 to 2.52 Å, change by between −0.12 and +0.01 Å. Farther out, one F at 3.02 Å moves most, by 0.42 Å inwards.", "Formation energy, not settled: 1.06 eV with the Fermi level in mid-gap (0.09 eV at the valence-band top and −1.05 eV at the conduction-band bottom), under the conditions of growth that favour the defect most, with chemical potentials, counted from the elements at 0 K, of −0.04 eV for S and −2.40 eV for F, in equilibrium with solid AgTiF₅ (structure by analogy), solid AgS₂ (structure by analogy) and solid Ag₂S from the Materials Project. Where the energy is below zero, the defect would form until it had moved the Fermi level.", "At a charge of 0 the defect can capture an electron from the conduction-band bottom, which frees 2.35 eV. Its luminescence isn't settled, since its levels aren't, so these numbers are only for information. The atoms then move, by 5.5 amu^½ Å in mass-weighted distance, and give 0.78 eV to phonons, so the emission peaks at 1.56 eV. Of that relaxation, 0.40 eV is the correction for the cell's size, mostly for the ions' polarisation beyond it. The motion and its forces are only those within the cell. By the forces that set off that motion, the phonons' mean energy is 43 meV, and so the Huang–Rhys factor is 18. That makes the band 0.43 eV wide at half its height in the cold, and 0.52 eV at 300 K. The two states' parabolas cross 0.78 eV up, which is the classical barrier to capture without light. Any error in HSE06's gap passes into these energies.", "At a charge of +1 at least one starting structure didn't settle, or rearranged the whole cell, and is left out.", "These further numbers aren't settled. A state at a charge of 0 isn't counted, since the whole cell rearranged. If it is counted, then by r²SCAN's own states, at +1, 0 and −1, without the trapped one, (+1/0) lies 1.20 eV above the valence-band top, and (0/−1) lies 1.88 eV above the valence-band top.", "The remaining notes are on the crystal's structure and ground state.", "The crystal lies 11 meV per atom above another structure of this formula, one built by analogy with a form of Li₂HfF₆, in space group P-31m."]}, "run_times": {"this_property": ["Our DFT code, r²SCAN single point, 2 runs (18 atoms): 8 s (36 k-points) and 12 s (150 k-points) on 4 vCPUs (Intel Xeon).", "Our DFT code, HSE06 single point with band energies (18 atoms, 75 k-points, bands at 1 k-point): 80 s on 16 vCPUs (Intel Xeon).", "Our DFT code, r²SCAN single point with band energies (18 atoms, 64 k-points, bands at 4 k-points): 11 s on 4 vCPUs (Intel Xeon).", "Our DFT code, r²SCAN DFPT Γ-point phonons, permittivity and Born charges with their ground state (18 atoms, 64 k-points, further k-points of its own for the field's response): 52 s on 16 vCPUs (AMD EPYC).", "pydefect, finite-size charge corrections, 14 runs: 2 to 3 s each on 4 vCPUs (AMD EPYC), summing to 35 s.", "Its runs, timed or not, include those on the perfect crystal, and any on an element, but not those behind its hull of competing phases."]}}